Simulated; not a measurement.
{"formula": "ScIrH3", "space_group": "Cmcm", "property": "optical response and colour of a metal", "method": {"name": "r²SCAN", "program": "dft", "known_error": "In our tests on 21 metals, its reflectance near 633 nm missed the measured one by 4 percentage points in the median, but by 19 to 28 in copper, TiN and AuAl₂, and in an earlier test by 38 in VN."}, "notes": ["The spectrum is that of independent particles, without local fields or spin–orbit coupling. The free electrons' damping isn't calculated, but taken as 0.1 eV. The transitions between bands are smeared by 0.1 eV, and their lifetimes, which would smooth peaks and dips, are left out.", "A reflectance is a flat surface's at normal incidence, and the colour is that of its mirror reflection in daylight. They and ε are means over polarisations. The film is free-standing and has that mean ε, and the sunlight is AM1.5G. The sphere is far smaller than the wavelength, and a value for a range is a mean over photon energy. The dip is the lowest clear local minimum from 390 to 750 nm, and its place is only rough.", "The lowest plasmon is taken as the first energy at which ε₁ rises through zero with an ε₂ under 2, or under 5 if that zero is sharp. The strongest peak of energy loss can lie far higher. Over 8 eV ε₁ often grazes zero, so the plasmon can be many eV wide, and another zero could have counted. Its energy hasn't been tested against measurement."], "caution": "Some of these results are doubtful; see the notes after them.", "structure": {"cell": {"a": 3.684, "b": 10.816, "c": 4.439}, "sites": [["Sc", "4c", 0, 0.1235, 0.25], ["Ir", "4c", 0, 0.4159, 0.25], ["H", "4c", 0, 0.914, 0.25], ["H", "8f", 0, 0.308, 0.5127]], "relaxed_in": "r²SCAN", "starting_structure": "a calculated one, made by putting other elements into a structure from the Materials Project or the Crystallography Open Database and relaxing it with the learned potential PET-OMat"}, "values": {"unscreened_plasma_energy_of_free_electrons_eV": 4.16, "least_unscreened_plasma_energy_over_polarisations_eV": 1.01, "polarisation_of_plasmon_and_onset": "along a", "lowest_plasmon_eV": 9.29, "interband_onset_eV": null, "reflectance_percent": {"450 nm": 43, "550 nm": 34, "633 nm": 40, "650 nm": 41}, "permittivity_at_633_nm": {"ε1": 10, "ε2": 3.4}, "dip_in_reflectance": {"wavelength_nm": 540, "reflectance_percent": 34}, "interband_ε2": {"0.5 eV": 2.5, "0.75 eV": 2.1, "1 eV": 4.6, "1.25 eV": 2.9, "1.5 eV": 2.2, "2 eV": 3.1, "3 eV": 15, "5 eV": 9.2}, "colour_CIELAB": {"L*": 66, "a*": 7, "b*": -7, "C*": 10}, "sunlight_absorbed_by_an_opaque_piece_percent": 55, "daylight_through_a_10_nm_film_percent": 49, "width_of_hyperbolic_range_eV": 1.46, "absorption_of_a_small_sphere_in_water_um2_per_um3": {"400 to 700 nm": 10, "700 to 1350 nm": 3.2}, "mean_interband_ε2_from_800_to_2500_nm": 2.9}, "ground_state": {"method": "r²SCAN", "program": "dft", "energy_above_hull_meV_per_atom": 0, "magnetic_order": "none"}, "notes_on_the_results": {"notes": ["The free electrons' plasma energy is 4.16 eV (7.0 along a, 1.2 along b and 1.0 along c). The plasmon is given for light polarised along a, where the crystal conducts best. That polarisation's ε₁ first rises through zero at 2.13 eV, but with an ε₂ of 4.2 that is too damped to count as a plasmon. With such a loss a zero counts only if its width is under a fifth of its energy, and this one's width is 0.60 eV. The lowest zero that is sharp, or has little loss, is the plasmon at 9.29 eV.", "Up to 8 eV, the mean ε₂ of the transitions between bands has local peaks of 4.6 at 1.0 eV and 18 at 3.2 eV. For light polarised along a, the ε₂ of the transitions between bands is already over 1 at 0.3 eV, the lowest energy that is looked at, so no onset is given. A clear window, in which it stays under 1 just above the plasmon, is looked for only where the plasmon lies under 5 eV.", "At 633 nm, by axis, ε is −2.6 + 4.5i along a, 14 + 3.0i along b and 19 + 2.7i along c. Depending on the polarisation, it reflects 46% along a, 34% along b and 40% along c, a contrast of 13 points by the unrounded values.", "Between 0.5 and 5 eV, a small sphere of it in water absorbs with its most prominent peak at 1.96 eV, where its cross-section for each volume is 16 μm² per μm³ and ε is −2.6 + 4.5i for the polarisation that absorbs most. By 5 eV that cross-section has risen further, to 51. The sphere's plasmon needs ε₁ near −3.5 and a small ε₂.", "From 0.31 eV to 1.77 eV the crystal is hyperbolic: ε₁ is negative for one polarisation and positive for another, and in both larger in size than ε₂. The loss matters least at 0.68 eV, where ε is −89 + 19i along a, 8.9 + 1.7i along b and 12 + 0.52i along c. Its lower end is set by the positive ε₁, and just beyond it ε is 3.5 + 4.0i along c. Its upper end is set by the negative ε₁, and just beyond it ε is −5.1 + 5.2i along a.", "Its free electrons move almost only along one direction. Such a metal often opens a gap by a Peierls distortion, which needs a larger cell or less symmetry than the relaxation allows."]}, "run_times": {"this_property": ["r²SCAN single point with independent-particle optics (10 atoms, 672 k-points, 336-point k-mesh for the optics, 84 bands, k·p interpolation between the k-points): 24 s on 4 vCPUs (AMD EPYC)."]}}